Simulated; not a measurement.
{"formula": "FeRuIr2", "space_group": "Pmmm", "property": "magnetocrystalline anisotropy and orbital moments", "method": {"name": "r²SCAN with spin–orbit coupling, in the projected form, by second variation, summed by tetrahedra", "program": "dft", "known_error": "On 20 ferromagnetic metals in our tests, given their measured structures and orders, it had the measured easy direction for 16 and the anisotropy constant within a factor of two for 10, but another order can reverse its sign. r²SCAN has no unique form for spins that can tilt. On 60 random magnets with small cells, in the DFT code but with smearing, older PAW data and coarser k-meshes, the spin–orbit part in its multicollinear form, which we trust less, differed from the projected form's by a median of 21%, and had the other sign for 6. In the projected form, second variation came within 10% of self-consistent runs for 56 of the 58 of those that had both."}, "notes": ["With so heavy an element, second variation can be a third off a self-consistent result.", "The anisotropy is for 0 K, and includes the dipolar energy. We haven't tested the orbital moments against measurements.", "The remaining notes are on the crystal's structure and ground state.", "r²SCAN puts the magnetic metals Cr, Fe and Co too low in energy beside many of their compounds, so one that has been made can seem unstable, most of all where that element is among its competing phases.", "r²SCAN can give a metal moments that are too large, or that the real one lacks, and can choose the wrong order."], "structure": {"cell": {"a": 2.709, "b": 3.739, "c": 5.358}, "sites": [["Fe", "1a", 0, 0, 0], ["Ru", "1c", 0, 0, 0.5], ["Ir", "2t", 0.5, 0.5, 0.2473]], "relaxed_in": "r²SCAN", "starting_structure": "a calculated one from the Alexandria database"}, "values": {"anisotropy_constant_MJ_per_m3": 3.19, "anisotropy_energy_meV_per_magnetic_atom": 1.1, "easy_axis": "c", "hard_axis": "b", "direction_is_clear_of_the_k_point_error": true, "orbital_moments_μB": {"spins along c": {"Fe": 0.112, "Ir": -0.007}, "spins along a": {"Fe": 0.081, "Ir": -0.042}}}, "ground_state": {"method": "r²SCAN", "program": "dft", "energy_above_hull_meV_per_atom": 59, "magnetic_order": "antiferromagnetic"}, "notes_on_the_results": {"notes": ["In the calculated order, spins are parallel out to 4.62 Å, and opposed in all of the Fe–Fe pairs at 5.36 Å and in none at 5.42 Å. The real crystal's pattern can be another.", "Spin–orbit coupling is added to the collinear state by second variation. In r²SCAN the spin moments within atomic spheres are Fe ±3.09, Ir ±0.07 μB.", "The easiest direction is c. Spins along a cost 1.08 meV per magnetic atom more, and along b, the hardest, 1.84. The barrier between the first two is K = 3.19 MJ/m³, to within about 0.21 from the k-points and how they are summed.", "In meV per magnetic atom, the energy along a less that along c is made of +1.14 from spin–orbit coupling in second variation with smearing, +0.07 from removing the smearing and −0.13 from the dipolar fields between the atoms (without a sample's shape). Half the change in each element's spin–orbit energy is Fe +0.20, Ru −0.67, Ir +1.40. That splits what two elements cause together equally between them, and would add up to the first part if second order were exact.", "Orbital moments are means over a site's atoms, projected on orthogonalised (Löwdin) atomic orbitals, in second variation, and positive where parallel to the atom's spin.", "The dipolar part is summed over the spin density of the run without spin–orbit coupling. It leaves out each atom's field on itself, taking an atom to be all the points that lie nearest to it.", "In its projected form, r²SCAN sees the spin density only along the direction that is being tested, so a tilt of the spins away from that direction has no exchange field.", "The finest k-mesh has 10,584 points. The directions' energies are summed on it by tetrahedra, which have no smearing but converge more slowly with the k-mesh. The density, the spin and orbital moments and the elements' shares have a Gaussian smearing of 0.1 eV. The PAW data and the cutoff, of 627 eV, are the defaults of the DFT code."]}, "run_times": {"this_property": ["r²SCAN single point (8 atoms, 392 k-points, spin-polarised): 20 s on 8 vCPUs (Intel Xeon).", "NumPy and SciPy, dipolar sum over the spin density: 2 s on 8 vCPUs (Intel Xeon).", "r²SCAN single point with force-theorem magnetic anisotropy, continued from the converged state, 2 runs (8 atoms, 392 k-points, spin-polarised): 2.9 min (3,136-point k-mesh for the non-self-consistent bands) and 6.0 min (10,584-point k-mesh for the non-self-consistent bands) on 8 vCPUs (Intel Xeon).", "Together these used 75 vCPU-minutes."]}}